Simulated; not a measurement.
{"formula": "Y2PdSi3", "space_group": "Fmmm", "property": "orbital make-up of the electronic states", "method": {"name": "r²SCAN, with Löwdin's projections of the states", "program": "our DFT code", "known_error": "In our tests on 61 crystals, our DFT code and VASP agreed within 0.05 eV on a centre and 1 point on a share nine times in ten, but another choice of orbitals often changes a share by 10 to 60% of itself, and typically moves a centre by 0.1 eV, or by 0.3 for an early metal's d and 0.7 for a metal's p."}, "notes": ["Our DFT code projects the states on free atoms' orbitals, made orthogonal by Löwdin's method, and our own script averages over energy, so counts and shares are approximate.", "A shell's centre is the mean energy of the middle 80% of its filled states, over all its element's atoms, and its marks are the means around their 10% and 90% points. Its count includes its share of the bonds, so a formally empty shell has one too.", "Energies are from the Fermi level, and states are counted down to −12 eV, or −17 for Y 4d and Si 3p. A shell may have gaps between its marks, so its centre is a mean and needn't be a level. Weight in a distant band can pull a mark far out, and the centre too.", "Densities of states are of both spins, and are converged to about 5%, except beside narrow peaks and in dips. Those at the Fermi level are averaged over about 0.1 eV, so beside a steep edge they take in its tail.", "The rest of the states lies in shells that aren't named, such as most elements' outer s, or in no orbital, as between the atoms. Most metals' empty p shells aren't projected on, so their neighbours' counts and shares take in part of that weight.", "The d shell of Y is wide enough to take in part of the neighbours' states, so its weight in the filled states and at the Fermi level can be too high."], "structure": {"cell": {"a": 8.179, "b": 8.123, "c": 14.066}, "sites": [["Y", "8f", 0.25, 0.25, 0.25], ["Y", "8g", 0.2446, 0, 0], ["Pd", "8i", 0, 0, 0.3331], ["Si", "8i", 0, 0, 0.1658], ["Si", "16m", 0, 0.2505, 0.0831]], "relaxed_in": "r²SCAN", "starting_structure": "a calculated one from the Alexandria database"}, "values": {"filled_shells": {"Y 4d": {"electrons_per_atom": 2.1, "centre_eV": -2.61, "lower_mark_eV": -7.7, "upper_mark_eV": -0.3}, "Pd 4d": {"electrons_per_atom": 9.3, "centre_eV": -4.09, "lower_mark_eV": -5.5, "upper_mark_eV": -2.4}, "Si 3p": {"electrons_per_atom": 3.0, "centre_eV": -3.58, "lower_mark_eV": -7.4, "upper_mark_eV": -1.2}}, "states_at_the_fermi_level_per_eV_per_atom": 0.45, "mean_states_per_eV_per_atom_in_ranges_from_the_fermi_level": {"−1.5 to 0 eV": 0.4, "−0.3 to 0 eV": 0.41, "0 to 0.3 eV": 0.37, "0 to 1.5 eV": 0.29}, "shares_at_the_fermi_level_percent": {"Y 4d": 63, "Si 3p": 19, "Pd 4d": 7, "the rest": 11}, "states_at_the_fermi_level_per_eV_per_atom_of_its_element": {"Y 4d": 0.85, "Pd 4d": 0.18, "Si 3p": 0.17}}, "ground_state": {"method": "r²SCAN", "program": "our DFT code", "energy_above_hull_meV_per_atom": 0, "magnetic_order": "none"}, "notes_on_the_results": {"notes": ["Within 1.5 eV of the Fermi level the density of states, per eV and atom and averaged over about 0.1 eV, is highest (0.61) at −1.45 eV. Within 1.5 eV of the Fermi level it is lowest (0.13) at +1.10 eV."]}, "run_times": {"this_property": ["Our DFT code, r²SCAN single point with density of states (12 atoms, 7×7×7 k-mesh, 13×13×13 k-mesh for the density of states): 34 s on 16 vCPUs (AMD EPYC)."]}}